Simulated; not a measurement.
{"title": "A matched pair for the selective deposition of Ru: Ru(EtCp)₂, with nPrCOOH as the inhibitor, on Cu(111) and on SiOCH", "precursor": "Ru(EtCp)₂ [bis(ethylcyclopentadienyl)ruthenium]", "inhibitor": "nPrCOOH [butanoic acid]", "co-reactant": "H₂ [hydrogen]", "series": ["Selective deposition: Ru(EtCp)₂ [bis(ethylcyclopentadienyl)ruthenium], after each inhibitor, on two surfaces. The first is bare Cu(111), and the second is methylated amorphous SiO₂ (a model of SiOCH), with 2.8 Si–CH₃ and 1.4 OH per nm²"], "method": "Plane-wave PAW DFT, on periodic slabs. Learned potentials quenched any glass and proposed the poses and paths, and r²SCAN+rVV10 refined the lowest, so it gives the structures, bond lengths and charges. The other functionals' energies are single points on those structures, with hybrids only where the slab has a gap. A lower pose or path may exist, and only a few sorts of first reaction were searched. On a layer those were up to three sorts at what is left of the surface, and one attack on the inhibitor.", "known_errors": "Such calculations failed our test of whether they predict a measured selectivity. A kinetic rule, which we fixed beforehand, turned their energies into a call of growth on one surface, on the other, or with no selectivity. It was right for 22 of 50 published cases (44%), where always saying “no selectivity” is right for 25. Of the 25 selective cases it got 6 and had 3 backwards, and it called 9 of the other 25 selective. Where all the functionals agreed it was right for 19 of 38. On 24 further cases it got 11, as does that same guess. This tests the slabs, the energies and that rule together, and says nothing of any one energy's accuracy. The simpler comparisons of rates that are given here weren't tested themselves, and neither they nor the methods' agreement should be read as a forecast of whether or where a film grows. Each surface is one small, ideal patch, which is taken to stay as it is. A rate is that of the most reactive site that was found, however scarce, so a face with few such sites can seem as reactive as one with many. Steps, grain boundaries, dirt, later reactions, the precursor's decomposition in the gas and the growth of nuclei are left out, so a ratio of first steps' rates isn't a film's selectivity. This method's transition states missed our check against measurements: r²SCAN+rVV10 put 18 of 19, mostly of small molecules on silicon and metals, lower against the gas than experiments do, and was off by 0.38 eV on average (76% of their mean size, or 3.7 decades in a rate at 250 °C), and rev-vdW-DF2 by 0.30 eV (59%). A second check judged r²SCAN+rVV10's mean errors by pass marks that we fixed beforehand. Its measurements are mostly of small molecules, and its desorptions mostly of weakly bound ones, near 200 K. The 55 free-energy barriers to desorption from metals were 22% off, mostly too high, which passes, but is no better than guessing one value for all (rev-vdW-DF2 was 30% off, mostly too low, and misses). Without Au and Ag r²SCAN+rVV10's error is 32%, which would miss. The 31 on bare oxides and graphite were 18% off, which passes (rev-vdW-DF2 was 29% off, and misses). The 20 prefactors of desorption were 1.5 decades off, mostly too high, which only just passes, but is no better than guessing one value for all. The 16 free-energy barriers to a first reaction on metals were 26% off, mostly too low, which misses (rev-vdW-DF2 was 26% off, mostly too low, and misses). The 14 free-energy barriers to a layer's decomposition on metals were 51% off, mostly too high, which misses, and is no better than guessing one value for all (rev-vdW-DF2 was 50% off, and misses). The worst was four times too high, in a perfect layer that left its fragments no free site, and 3 more layers gave no value. The 10 chances that a precursor reacts at a collision were 4.2 decades off, too high in 8, which misses, and is no better than guessing one value for all (rev-vdW-DF2 was 4.0 decades off, too high in 8, and misses). About half of those references are our estimates from the dose that saturates a face, whereas the calculation is for its best site. The 12 chances that H₂ or CH₄ reacts at a collision with a metal were 1.6 decades off, too high in 12, which passes (rev-vdW-DF2 was 1.0 decades off, too high in 10, and passes). The 43 full layers' densities were 27% off, which misses. On metals the outcome was right for 42 of 43 molecules that react on heating, and 18 of 27 that leave whole, which misses. Another 5 of its slowest cases hadn't ended. No rate was checked for a precursor of Mo, Ru or Hf, on a native oxide, or for any precursor on a layer. The SiOCH slab may not be in its lowest form. ", "definitions": "Energies are electronic ones, in eV, with no zero-point term. A binding energy, a top and a reaction energy count from the surface and the molecule apart, and are negative where they lie lower. A reaction's top is its highest saddle, or what stands in for one, and its products may lie higher still. Its barrier is that top above the whole molecule's bound state, as it's given. No barrier was searched between that state and the gas or a path's start, so the desorption barrier is taken as the binding's size. A reaction's values are those of the site where its path was followed, and its product may lie lower at another. A table of the fastest reaction's rates takes each method's own fastest at each temperature. But on a layer each reaction's way in from the gas was followed too, and gives the top where it's the harder step. A layer's loss counts from the intact layer, with any co-reactant apart. It's that of one of the better-held molecules, so a weaker one may go sooner, and the last ones later. A method that has no value for it is given r²SCAN+rVV10's in the fates. Those and the uptakes are a freshly dosed layer's, before any co-reactant. A star marks what is bound to the surface, and ·H a molecule or ligand that has taken up a hydrogen.", "rates": {"about": "Rates are by transition-state theory, from each named method's energies on r²SCAN+rVV10's structures, with a value for each temperature. The spread is the range of the methods' logarithms. rev-vdW-DF2 and optB88-vdW are close kin, so their agreement shows little. Gases are ideal, with their translation, rigid rotation, symmetry number and spin. Calculated vibrations are r²SCAN+rVV10's harmonic ones, of the whole molecule and of the surface's light atoms that it engages. A small imaginary one counts as real, and any under 50 cm⁻¹ is raised to that. Estimated vibrations come from a rule of ours, which turns a gas's rigid motions into soft vibrations and is fitted to calculated ones, so their prefactors are only typical ones. On 919 calculated states, most of them outside that fit, it misses the free energy's thermal part by 12% on average (about 13-fold in a rate at 280 °C), and by far more with bulky ligands, so it's shifted to match a like calculated state where there is one. For a bulky precursor that is bonded or reacting on an insulator's layer, that shift instead comes from fits of ours to how tightly its structure is held, made on about 4,000 calculated states. With each face left out in turn, they miss those states' thermal part by 5% on average (about threefold in a rate at 250 °C). They're less sure in the most crowded states, and at a top that is no saddle. On a conductor's layer the same fits are used, and are less sure, since they were made on insulators. They're corrected there by half of their mean miss on the clean face, for that precursor or else for others. Every site is taken to cover 0.2 nm², to match the calculated one, to ignore its neighbours and to trap each molecule that strikes it while it's empty. Desorption follows from that by detailed balance. “At once” marks a constant over kT/h, about 10¹³ s⁻¹, where this theory fails and no spread is given. A reaction's rate is how fast an unreacted site is converted for good, if that were its only reaction. A product can fall back until its by-product leaves, or until a further step uses it up, which is assumed to take a second. Only the time that a site spends unreacted is counted, so a rate can exceed that step's. A layer's group that leaves as a molecule counts as lost only once it's in the gas. An H atom that splits off an arriving molecule on a metal is assumed not to return. The rate includes the wait for a molecule, so it can't exceed the collisions, and methods that all reach that limit may still differ on the barrier. Tunnelling, other conformers and a weakly bound molecule's free gliding are left out, so the spread isn't the whole error. These are single steps on an ideal face, and not rates of growth.", "celsius": [150, 250, 350], "pressures_Pa": {"precursor": 10, "inhibitor": 100, "co-reactant": 100}}, "surfaces": {"Cu(111)": {"is": "bare Cu(111)", "work_function_eV": {"r²SCAN+rVV10": 4.93}}, "SiOCH": {"is": "methylated amorphous SiO₂ (a model of SiOCH), with 2.8 Si–CH₃ and 1.4 OH per nm²", "note": "This is one patch of 1.5 nm² of one glass, whose sites differ from each other and from other patches'. It has strained small rings, and hollows about 5 Å deep. Its methyls are all on top, where a real low-k film also has them inside, and often pores.", "slab's_band_edges_from_the_vacuum_eV": {"r²SCAN+rVV10": {"highest_filled": -7.73, "lowest_empty": -1.43}, "HSE06-D3(BJ)": {"highest_filled": -8.57, "lowest_empty": -1.24}}}}, "precursor_on_the_clean_surfaces": {"Cu(111)": {"cell": "0.88 nm², 64 atoms before the gas, 4×4 k-points and 510 eV", "whole_molecule": {"held_by": "no bond or hydrogen bond, going by distances", "shortest_distances_Å": {"its H to the face's Cu": 2.29}, "bader_charge_of_the_bound_molecule_e": -0.06, "binding_energy_eV": {"r²SCAN+rVV10": -1.11, "rev-vdW-DF2": -0.88, "optB88-vdW": -1.16, "spread": "0.28 eV (25%)"}, "vibrations": "calculated", "desorption": {"log10_prefactor_per_second_at_250_C": 16.8, "log10_rate_constant_per_second": {"r²SCAN+rVV10": [4.1, 6.6, 8.2], "rev-vdW-DF2": [6.8, 8.8, 10.0], "optB88-vdW": [3.6, 6.1, 7.8], "spread": [3.2, 2.7, 2.2]}}}, "fastest_reaction_by_r²SCAN+rVV10_at_250_C": {"equation": "Ru(EtCp)₂ → C₁₄H₁₇Ru* + H*, by C–H scission", "doubts": ["Some of these results are doubtful; see the notes after them."], "sort": "scission of one of its C–H bonds", "lengths_at_its_top_Å": {"C–H, parting": 1.61}, "bader_charge_of_the_gas's_atoms_at_its_end_e": -0.65, "reaction_energy_eV": {"r²SCAN+rVV10": -1.02, "rev-vdW-DF2": -0.47, "optB88-vdW": -0.62, "spread": "0.55 eV (54%)"}, "vibrations": "calculated and estimated", "log10_prefactor_per_second_at_250_C": 12.4, "notes_on_the_results": {"doubts": ["By r²SCAN+rVV10 at 250 °C its H could return within a second, so its rate holds only if that H is carried off.", "On its path the molecule comes near its periodic image, so the values include that contact."]}}, "other_reactions": [{"equation": "Ru(EtCp)₂ → Ru(EtCp)* + EtCp*", "doubts": ["Its top is the highest structure on the lowest way through all that DFT's search calculated, and may be no true saddle.", "Some of these results are doubtful; see the notes after them."], "r²SCAN+rVV10": {"reaction_energy_eV": -0.8}, "notes_on_the_results": {"doubts": ["At 250 °C its product mostly falls back.", "On its path the molecule comes near its periodic image, so the values include that contact."]}}]}, "SiOCH": {"cell": "1.45 nm², 109 atoms before the gas, 1×1 k-points and 540 eV", "whole_molecule": {"held_by": "no bond or hydrogen bond, going by distances", "shortest_distances_Å": {"its C to the face's H": 2.1}, "bader_charge_of_the_bound_molecule_e": 0.03, "binding_energy_eV": {"r²SCAN+rVV10": -0.84, "rev-vdW-DF2": -0.77, "optB88-vdW": -1.1, "HSE06-D3(BJ)": -0.97, "ωB97M-V": -0.9, "spread": "0.33 eV (39%)"}, "vibrations": "calculated", "desorption": {"log10_prefactor_per_second_at_250_C": 17.3, "log10_rate_constant_per_second": {"r²SCAN+rVV10": [8.6, 10.3, 11.4], "rev-vdW-DF2": [9.3, 10.9, 11.9], "optB88-vdW": [5.5, 7.8, 9.3], "HSE06-D3(BJ)": [7.0, 9.0, 10.3], "ωB97M-V": [7.8, 9.6, 10.8], "spread": [3.8, 3.1, 2.6]}}}, "fastest_reaction_by_r²SCAN+rVV10_at_250_C": {"equation": "O–H* + Ru(EtCp)₂ → O–Ru(EtCp)* + EtCpH", "doubts": ["Some of these results are doubtful; see the notes after them."], "sort": "exchange of its EtCp with the face's O–H", "lengths_at_its_top_Å": {"O–H, parting": 1.24, "H–C, forming": 1.35, "Ru–O, forming": 2.17}, "reaction_energy_with_the_by_product_in_the_gas_eV": {"r²SCAN+rVV10": 1.98, "rev-vdW-DF2": 1.89, "optB88-vdW": 1.57, "HSE06-D3(BJ)": 1.96, "ωB97M-V": 2.02, "spread": "0.45 eV (23%)"}, "desorption_barrier_of_the_by_product_eV": {"r²SCAN+rVV10": 1.73, "rev-vdW-DF2": 1.62, "optB88-vdW": 1.71, "HSE06-D3(BJ)": 1.57, "ωB97M-V": 1.57, "spread": "0.16 eV (9%)"}, "vibrations": "calculated", "log10_prefactor_per_second_at_250_C": 12.2, "notes_on_the_results": {"doubts": ["A stretch of its way has no located saddle, and a higher one may lie there."]}}}}, "inhibitor_on_the_clean_surfaces": {"Cu(111)": {"cell": "0.88 nm², 64 atoms before the gas, 4×4 k-points and 540 eV", "whole_molecule": {"held_by": "1 bond between its O and the face's Cu", "shortest_distances_Å": {"its O to the face's Cu": 2.07}, "bader_charge_of_the_bound_molecule_e": -0.05, "binding_energy_eV": {"r²SCAN+rVV10": -0.82, "rev-vdW-DF2": -0.58, "optB88-vdW": -0.69, "spread": "0.24 eV (29%)"}, "vibrations": "calculated", "desorption": {"log10_prefactor_per_second_at_250_C": 16.8, "log10_rate_constant_per_second": {"r²SCAN+rVV10": [7.9, 9.7, 10.8], "rev-vdW-DF2": [10.8, 11.9, 12.7], "optB88-vdW": [9.5, 10.9, 11.9], "spread": [2.9, 2.2, 1.9]}}}, "fastest_reaction_by_r²SCAN+rVV10_at_250_C": {"equation": "nPrCOOH → C₄H₇O₂* + H*, by O–H scission", "doubts": ["Some of these results are doubtful; see the notes after them."], "sort": "scission of its O–H bond", "lengths_at_its_top_Å": {"O–H, parting": 1.47}, "bader_charge_of_the_gas's_atoms_at_its_end_e": -0.96, "vibrations": "calculated", "log10_prefactor_per_second_at_250_C": 12.8, "notes_on_the_results": {"doubts": ["By r²SCAN+rVV10 at 250 °C its H could return within a second, so its rate holds only if that H is carried off.", "Its reaction energy is that of a lower form of the product, to which no way was calculated."]}}, "other_reactions": [{"equation": "nPrCOOH → C₄H₇O₂* + H*, by C–H scission", "doubts": ["Some of these results are doubtful; see the notes after them."], "notes_on_the_results": {"doubts": ["Its reaction energy is that of a lower form of the product, to which no way was calculated."]}}]}, "SiOCH": {"cell": "1.45 nm², 109 atoms before the gas, 1×1 k-points and 540 eV", "whole_molecule": {"held_by": "1 hydrogen bond between its O and the face's H and 1 hydrogen bond between its H and the face's O", "shortest_distances_Å": {"its O to the face's H": 1.73, "its H to the face's O": 1.87}, "bader_charge_of_the_bound_molecule_e": 0.01, "binding_energy_eV": {"r²SCAN+rVV10": -0.97, "rev-vdW-DF2": -0.91, "optB88-vdW": -1.12, "HSE06-D3(BJ)": -1.0, "ωB97M-V": -0.97, "spread": "0.21 eV (22%)"}, "vibrations": "calculated", "desorption": {"log10_prefactor_per_second_at_250_C": 17.9, "log10_rate_constant_per_second": {"r²SCAN+rVV10": [7.7, 9.6, 11.0], "rev-vdW-DF2": [8.3, 10.1, 11.4], "optB88-vdW": [5.8, 8.1, 9.7], "HSE06-D3(BJ)": [7.3, 9.3, 10.7], "ωB97M-V": [7.6, 9.6, 10.9], "spread": [2.5, 2.0, 1.7]}}}, "fastest_reaction_by_r²SCAN+rVV10_at_250_C": {"equation": "OH* + nPrCOOH → C₄H₇O₂* + H₂O", "sort": "condensation of its O–H with the face's O–H group", "lengths_at_its_top_Å": {"O–H, parting": 1.16, "Si–O, parting": 1.79, "H–O, forming": 1.23, "Si–O, forming": 1.82}, "reaction_energy_with_the_by_product_in_the_gas_eV": {"r²SCAN+rVV10": -0.05, "rev-vdW-DF2": 0.0, "optB88-vdW": -0.19, "HSE06-D3(BJ)": -0.08, "ωB97M-V": -0.13, "spread": "0.19 eV"}, "desorption_barrier_of_the_by_product_eV": {"r²SCAN+rVV10": 0.4, "rev-vdW-DF2": 0.37, "optB88-vdW": 0.43, "HSE06-D3(BJ)": 0.4, "ωB97M-V": 0.37, "spread": "0.06 eV (15%)"}, "vibrations": "calculated", "log10_prefactor_per_second_at_250_C": 12.1}, "other_reactions": [{"equation": "nPrCOOH → C₄H₇O₂* + H*, by O–H scission, opening one of the face's Si–O bonds", "doubts": ["Some of these results are doubtful; see the notes after them."], "notes_on_the_results": {"doubts": ["At 250 °C its product mostly falls back.", "Its reaction energy is that of a lower form of the product, to which no way was calculated."]}}]}}, "inhibitor_layers": {"Cu(111)": {"form": "a layer of C₄H₇O₂ from nPrCOOH, held by O–Cu bonds (nPrCOOH → C₄H₇O₂* + ½ H₂)", "molecules_in_the_cell": 9, "molecules_per_nm2": 6.1, "height_Å": 6.7, "bonds_to_the_face": {"O–Cu": {"for_each_molecule": 2.4, "mean_Å": 2.04}}, "share_of_the_face_hidden_from_above": 1.0, "widest_opening_from_above_Å": 0.2, "widest_opening_with_one_missing_Å": 2.0, "energy_of_adding_the_first_eV": {"r²SCAN+rVV10": -0.94, "rev-vdW-DF2": -0.63, "optB88-vdW": -0.78, "spread": "0.31 eV (33%)"}, "loss_by_heat": {"equation": "C₄H₇O₂* → C₄H₇O* + O*", "doubts": ["An acid's layer on a metal may also decompose by C–H scission, which wasn't searched, and so may go far sooner than this.", "Some of these results are doubtful; see the notes after them."], "reaction_energy_eV": {"r²SCAN+rVV10": 1.77, "rev-vdW-DF2": 1.84, "optB88-vdW": 1.86, "spread": "0.09 eV (5%)"}, "vibrations": "calculated and estimated", "log10_rate_of_crossing_its_top_per_molecule_per_second": {"r²SCAN+rVV10": [-12.6, -7.7, -4.3], "rev-vdW-DF2": [-12.4, -7.5, -4.2], "optB88-vdW": [-12.5, -7.6, -4.2], "spread": [0.2, 0.2, 0.1]}, "notes_on_the_results": {"doubts": ["By r²SCAN+rVV10 at 250 °C its product mostly falls back, so its rate of crossing is an upper limit on its decomposing by this path.", "In C₄H₇O₂* → C₄H₇O* + O* nothing was followed to the gas. Its products lie where the path ended, which may be far above their lowest places. So the molecule may decompose nearly as fast as it crosses that top."]}}}, "SiOCH": {"form": "a layer of C₄H₇O₂ from nPrCOOH, held by O–Si bonds, in place of some of the face's OH (nPrCOOH + OH* → C₄H₇O₂* + H₂O)", "doubts": ["Some of these results are doubtful; see the notes after them."], "molecules_in_the_cell": 1, "molecules_per_nm2": 0.7, "height_Å": 2.2, "bonds_to_the_face": {"O–Si": {"for_each_molecule": 1.0, "mean_Å": 1.66}}, "share_of_the_face_hidden_from_above": 0.2, "widest_opening_from_above_Å": 10.1, "face's_protons_left_in_the_cell": {"O–H": 1}, "energy_of_adding_the_first_eV": {"r²SCAN+rVV10": -0.14, "rev-vdW-DF2": -0.1, "optB88-vdW": -0.26, "HSE06-D3(BJ)": -0.16, "ωB97M-V": -0.21, "spread": "0.16 eV (114%)"}, "loss_by_H₂": {"equation": "C₄H₇O₂* + H₂ → nPrCOOH + H*", "reaction_energy_with_the_by_product_in_the_gas_eV": {"r²SCAN+rVV10": 1.22, "rev-vdW-DF2": 1.07, "optB88-vdW": 1.29, "HSE06-D3(BJ)": 1.11, "ωB97M-V": 1.23, "spread": "0.22 eV (18%)"}, "vibrations": "calculated", "log10_rate_per_molecule_per_second": {"r²SCAN+rVV10": [-14.4, -11.0, -8.7], "rev-vdW-DF2": [-13.9, -10.6, -8.4], "optB88-vdW": [-14.7, -11.3, -9.0], "HSE06-D3(BJ)": [-13.6, -10.4, -8.2], "ωB97M-V": [-16.5, -12.8, -10.2], "spread": [2.9, 2.4, 2.0]}}, "notes_on_the_results": {"doubts": ["The layer that we call full hides 20% of the face, not counting the face's own groups, and has an opening 10.1 Å wide. Molecules in another form might fill that."]}}}, "precursor_on_a_full_layer": {"Cu(111)": {"cell": "1.48 nm², with 225 atoms in the slab and its layer, 2×2 k-points and a cutoff of 540 eV", "whole_molecule": {"held_by": "no bond or hydrogen bond, going by distances", "shortest_distances_Å": {"its H to an inhibitor's H": 2.31}, "height_of_its_Ru_above_the_undisturbed_layer's_highest_heavy_atom_Å": 4.0, "bader_charge_of_the_bound_molecule_e": 0.0, "binding_energy_eV": {"r²SCAN+rVV10": -0.52, "rev-vdW-DF2": -0.45, "optB88-vdW": -0.67, "spread": "0.22 eV (42%)"}, "vibrations": "estimated", "desorption": {"log10_rate_constant_per_second": {"r²SCAN+rVV10": ["at once", "at once", "at once"], "rev-vdW-DF2": ["at once", "at once", "at once"], "optB88-vdW": [11.6, 12.9, "at once"]}}}}, "SiOCH": {"cell": "1.45 nm², with 120 atoms in the slab and its layer, 1×1 k-points and a cutoff of 540 eV", "whole_molecule": {"held_by": "no bond or hydrogen bond, going by distances", "shortest_distances_Å": {"its C to the face's Si": 3.53}, "height_of_its_Ru_above_the_undisturbed_layer's_highest_heavy_atom_Å": 1.4, "bader_charge_of_the_bound_molecule_e": 0.01, "binding_energy_eV": {"r²SCAN+rVV10": -0.69, "rev-vdW-DF2": -0.62, "optB88-vdW": -0.91, "HSE06-D3(BJ)": -0.77, "ωB97M-V": -0.78, "spread": "0.29 eV (42%)"}, "vibrations": "estimated", "desorption": {"log10_prefactor_per_second_at_250_C": 18.2, "log10_rate_constant_per_second": {"r²SCAN+rVV10": [11.3, 12.7, "at once"], "rev-vdW-DF2": [12.2, "at once", "at once"], "optB88-vdW": [8.7, 10.6, 11.8], "HSE06-D3(BJ)": [10.3, 11.9, 12.9], "ωB97M-V": [10.2, 11.8, 12.8], "spread": [3.5, null, null]}}}, "fastest_reaction_by_r²SCAN+rVV10_at_250_C": {"equation": "O–H* + Ru(EtCp)₂ → O–Ru(EtCp)* + EtCpH", "sort": "exchange of its EtCp with the face's O–H", "lengths_at_its_top_Å": {"O–H, parting": 1.26, "H–C, forming": 1.35, "Ru–O, forming": 2.15}, "reaction_energy_with_the_by_product_in_the_gas_eV": {"r²SCAN+rVV10": 2.53, "rev-vdW-DF2": 2.51, "optB88-vdW": 2.16, "HSE06-D3(BJ)": 2.5, "ωB97M-V": 2.54, "spread": "0.38 eV (15%)"}, "desorption_barrier_of_the_by_product_eV": {"r²SCAN+rVV10": 1.52, "rev-vdW-DF2": 1.48, "optB88-vdW": 1.57, "HSE06-D3(BJ)": 1.32, "ωB97M-V": 1.38, "spread": "0.25 eV (16%)"}, "vibrations": "estimated", "log10_prefactor_per_second_at_250_C": 12.6}}}, "precursor_on_a_layer_with_one_molecule_missing": {"Cu(111)": {"cell": "1.48 nm², with 212 atoms in the slab and its layer, 2×2 k-points and a cutoff of 540 eV", "doubts": ["Some of these results are doubtful; see the notes after them."], "whole_molecule": {"held_by": "no bond or hydrogen bond, going by distances", "shortest_distances_Å": {"its C to an inhibitor's H": 2.65}, "height_of_its_Ru_above_the_undisturbed_layer's_highest_heavy_atom_Å": 2.9, "bader_charge_of_the_bound_molecule_e": 0.01, "binding_energy_eV": {"r²SCAN+rVV10": -0.64, "rev-vdW-DF2": -0.47, "optB88-vdW": -0.75, "spread": "0.28 eV (44%)"}, "vibrations": "estimated", "desorption": {"log10_rate_constant_per_second": {"r²SCAN+rVV10": [12.0, "at once", "at once"], "rev-vdW-DF2": ["at once", "at once", "at once"], "optB88-vdW": [10.6, 12.1, 13.1]}}}, "fastest_reaction_by_r²SCAN+rVV10_at_250_C": {"equation": "Ru(EtCp)₂ → C₁₄H₁₇Ru* + H*, by C–H scission", "doubts": ["Some of these results are doubtful; see the notes after them."], "sort": "scission of one of its C–H bonds", "lengths_at_its_top_Å": {"C–H, parting": 1.84}, "reaction_energy_eV": {"r²SCAN+rVV10": 1.29, "rev-vdW-DF2": 1.66, "optB88-vdW": 1.23, "spread": "0.43 eV (33%)"}, "vibrations": "estimated", "log10_prefactor_per_second_at_250_C": 12.0, "notes_on_the_results": {"doubts": ["By r²SCAN+rVV10 at 250 °C its H could return within a second, so its rate holds only if that H is carried off.", "Its saddle wasn't followed down to the reactants and the products.", "The search moved inhibitors by up to 2.7 Å across the face, and the energies include that. No barrier to those moves was calculated, so the layer may block more than this shows."]}}, "notes_on_the_results": {"doubts": ["The search moved inhibitors by up to 1.9 Å across the face, and the energies include that. No barrier to those moves was calculated, so the layer may block more than this shows."]}}, "SiOCH": "The cell holds one molecule, so this is the clean surface."}, "comparison": {"about": "These are calculated steps on ideal slabs, and no forecast of whether or where a film grows, even where the methods agree. A rule that we built on such steps called 22 of 50 published cases of selective deposition rightly (44%), where always saying “no selectivity” gets 25. What follows comes from the same states as the rates above. The precursor's uptake is how often an empty site gains it for at least a second. Where the bound molecule stays that long, every collision is assumed to count, less any that a calculated saddle before that state turns back. Otherwise it's the collisions times the chance of its likeliest reaction that leaves its central atom there. It has a range where a product can fall back or carry that atom off, or where the whole molecule, if it ignored its neighbours, would fill most sites but leaves within a second, as the further step that uses that state up takes a second or no time. Where r²SCAN+rVV10 has a by-product leave within that second, its calculated exit is the further step, and gives no range. By our own criterion the inhibitor stays where a lone molecule takes the layer's form within 100 s at 100 Pa, and then can't return to the gas within a second. A form that loses an H to a metal, or an acidic one to a bare metallic nitride's N or a metal's adsorbed O (whose hop to the metal is assumed), stays instead unless it's over 0.2 eV uphill in free energy, with that H adsorbed or gone as H₂ at 0.1 Pa, and always where we lack the H's energy. The layer is then taken to be complete, unless heat removes one of its molecules, or takes one over the top of a scission on a metal (other than a β hydrogen's), within a second, which may only thin it, and the precursor then has no rate. Nor has it where a form that wouldn't last crosses such a top, or loses one of two fragments other than H, sooner than it returns to the gas. Otherwise, where no form stays the surface is taken to be clean, though a few molecules may still break there, and where only another form does, whose layer wasn't calculated, the precursor has no rate. A layer is full by our own cut-off on what a further molecule gains, and a missing molecule's site is as it was before the inhibitor came. Further bonds, cross-links and reactions of a molecule's leftover ligands are left out, and only a few sorts of loss were searched. A form that has given off a by-product is assumed not to return, though on a hydroxylated oxide it might, by taking a neighbouring OH's proton.", "the_inhibitor's_fate": {"Cu(111)": {"note": "These leave out a possible way of decomposing, which wasn't searched.", "r²SCAN+rVV10": ["stays", "stays", "stays but may not fill its layer"], "rev-vdW-DF2": ["stays but may not fill its layer", "stays but may not fill its layer", "stays but may not fill its layer"], "optB88-vdW": ["stays but may not fill its layer", "stays but may not fill its layer", "stays but may not fill its layer"]}, "SiOCH": {"note": "These leave out its decomposition, which has no calculated rate.", "r²SCAN+rVV10": ["stays", "stays", "stays"], "rev-vdW-DF2": ["stays", "stays", "stays"], "optB88-vdW": ["stays", "stays", "stays"], "HSE06-D3(BJ)": ["stays", "stays", "stays"], "ωB97M-V": ["stays", "stays", "stays"]}}, "log10_of_the_precursor's_uptake_on_Cu(111)_over_that_on_SiOCH": {"without the inhibitor": {"r²SCAN+rVV10": ["16.4 to 22.8", 15.8, 12.6], "rev-vdW-DF2": ["12.1 to 15.0", 11.2, 8.9], "optB88-vdW": ["9.4 to 18.1", 9.8, 7.6], "spread": [7.8, 6.0, 5.0]}}, "at_250_C": {"the inhibitor": "By r²SCAN+rVV10, on Cu(111) the inhibitor stays, and on SiOCH it stays. On Cu(111) the layer's form lasts only if the H that it loses is carried off. On Cu(111) the layer may decompose far sooner than calculated, by a scission that wasn't searched. On Cu(111) no rate is given for the layer's loss by H₂. On SiOCH the layer that we call full hides only 20% of the face, not counting any groups of the face's own. On SiOCH no rate is given for the layer's loss by heat.", "without the inhibitor": "By r²SCAN+rVV10, on Cu(111) the precursor is taken up by reacting (Ru(EtCp)₂ → C₁₄H₁₇Ru* + H*, by C–H scission), at about 10^1 s⁻¹. On Cu(111) that holds only if the H that it loses doesn't return. On SiOCH the precursor is taken up by reacting (O–H* + Ru(EtCp)₂ → O–Ru(EtCp)* + EtCpH), at under 10^-10 s⁻¹. On SiOCH part of that reaction's way has no calculated top, so the rate may be too high. Its calculated uptake is at least tenfold faster on Cu(111) by all 3 methods."}}, "run_times": {"about": "Measured hours of all the calculations that this pair draws on, most of which other records share. A card is a GPU.", "programs": ["dft", "dft", "PET-MAD-S 1.6.0", "dft-python", "simple-dftd3 1.7"], "r²SCAN+rVV10": {"core_hours": 2122.4, "card_hours": 0.04}, "rev-vdW-DF2": {"core_hours": 270.01}, "optB88-vdW": {"core_hours": 327.85}, "HSE06-D3(BJ)": {"core_hours": 20.48, "card_hours": 0.07}, "ωB97M-V": {"core_hours": 142.19, "card_hours": 0.16}, "searches, and other runs": {"core_hours": 1093.73, "card_hours": 0.24}}}